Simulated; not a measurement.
{"formula": "Sr2ZnO2Cl2", "space_group": "I4/mmm", "property": "electric field gradients and quadrupole couplings", "method": {"name": "r²SCAN", "program": "dft", "known_error": "In our tests on 74 crystals, 83 quadrupole couplings of various elements lay typically 10% from the measured ones, and within 25% four times in five, though small ones can be far off."}, "notes": ["The gradients are for atoms at rest. Vzz is the tensor's principal value of largest size. A coupling is the size of eQVzz/h, for the isotope's tabulated quadrupole moment Q (Stone, IAEA, INDC(NDS)-0833, 2021).", "The remaining notes are on the crystal's structure and ground state.", "The gap of an oxide of Zn, Cd, In or tetravalent Sn in r²SCAN is often half the real one."], "values": {"sites": {"Sr": {"Vzz_1e21_V_per_m2": 0.44, "asymmetry": 0.0, "isotope": "87Sr", "quadrupole_coupling_size_MHz": 3.25, "highest_NQR_line_MHz": 0.542}, "Zn": {"Vzz_1e21_V_per_m2": 14.9, "asymmetry": 0.0, "isotope": "67Zn", "quadrupole_coupling_size_MHz": 43.9, "highest_NQR_line_MHz": 13.2}, "O": {"Vzz_1e21_V_per_m2": 5.71, "asymmetry": 0.51, "isotope": "17O", "quadrupole_coupling_size_MHz": 3.54, "highest_NQR_line_MHz": 1.01}, "Cl": {"Vzz_1e21_V_per_m2": 1.11, "asymmetry": 0.0, "Vzz_axis": "along c (towards a neighbouring Zn)", "isotope": "35Cl", "quadrupole_coupling_size_MHz": 2.2, "highest_NQR_line_MHz": 1.1}}}, "structure": {"cell": {"a": 4.062, "c": 15.306}, "sites": [["Sr", "4e", 0, 0, 0.3932], ["Zn", "2a", 0, 0, 0], ["O", "4c", 0, 0.5, 0], ["Cl", "4e", 0, 0, 0.1812]], "relaxed_in": "r²SCAN", "starting_structure": "a calculated one, made by putting other elements into a structure from the Materials Project or the Crystallography Open Database and relaxing it with the learned potential PET-OMat"}, "ground_state": {"method": "r²SCAN", "program": "dft", "energy_above_hull_meV_per_atom": 11, "magnetic_order": "none"}, "notes_on_the_results": {"notes": ["By Löwdin's projections, Cl's p orbital along the axis of Vzz holds 1.83 electrons, and the two across it 1.83 each on average. These counts move charge from anions to cations, so they compare only between sites with like neighbours, and to about 0.03 electron. In our tests an imbalance of under 0.2 electron followed the gradient poorly."]}, "run_times": {"this_property": ["r²SCAN single point with electric field gradients (7 atoms, 400 k-points): 10 s on 4 vCPUs (Intel Xeon).", "r²SCAN single point (7 atoms, 400 k-points): 15 s on 4 vCPUs (Intel Xeon).", "Together these used 1.7 vCPU-minutes."]}}